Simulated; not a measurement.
{"molecule": "Ir(Me-amd)", "what": "The cross section and rate for the ionisation of (N,N'-dimethylacetamidinato)iridium by electrons, with its polarisability, in the gas", "formula": "C4H9IrN2", "ligands": {"Me-amd": "N,N'-dimethylacetamidinato"}, "about": "Each species is calculated as one molecule in vacuum, in its lowest form found. Molecules are chosen to fill series, and some have never been made.", "series": ["The ions of M(Me-amd), in the gas", "The ions of IrX, in the gas", "The ions of Ir(Me-amd)(C2H4)ₙ, in the gas", "The ions of Ir(Me-amd)(CO)ₙ, in the gas"], "method": {"structure": "The lowest form found of the neutral, a singlet, from starts that the learned potential OrbMol-v2 proposed. It was relaxed in ωB97X-D3(BJ), in PySCF.", "cross_section": "The binary-encounter-Bethe (BEB) model of Kim and Rudd (Phys. Rev. A 50, 3954), a formula with no fitted constant, on the binding and kinetic energies of Hartree–Fock orbitals from PySCF 2.15.1. Those are in def2-TZVP. The level with the largest share (92%) of the orbital that ωB97X-D3(BJ)'s ion lacks is moved to ωB97M-V's vertical ionisation energy, as is any that lies above that, and the others keep Hartree–Fock's energies, which are often too deep. The rates depend strongly on those levels, so they're rougher than the peak. It's the total over all the ions that a collision gives, but leaves out excitation followed by autoionisation. Orbitals of like energies are listed together. Atoms beyond Ne have that basis uncontracted, and SBKJC core potentials, after Huo and Kim (Chem. Phys. Lett. 319, 576). Ionisation from those cores is left out.", "on_G₀W₀'s_levels": "The same sum, on ωB97X-D3(BJ)'s orbitals in that basis, with their binding energies from PySCF's G₀W₀ (density-fitted, by analytic continuation), and with no level moved. Each estimates a band of the photoelectron spectrum, without spin–orbit coupling, though beyond about 20 eV a real band often breaks up into satellites. Levels that DFT puts deeper than 40 eV only keep DFT's energies, and are marked so. A level's make-up is Löwdin's, in the free atoms' orbitals.", "dipole_and_polarisability": "ωB97M-V without its VV10 term, in PySCF, with all electrons in x2c-TZVPPall and diffuse functions. The polarisability is the electronic part alone, from the dipole in small static fields."}, "checks_against_measurements": ["On 1 measured peak cross section of a transition metal's compound, BEB on Hartree–Fock's levels is off by 0.30 Å² (2.0%), but that is too few to judge. BEB on G₀W₀'s levels is off by 9.7%.", "The rates, and the cross sections away from the peak, aren't checked.", "On 23 measured first photoelectron bands of transition metals' compounds (mostly closed shells), G₀W₀ is off by a mean of 0.25 eV (2.6%) and at most 0.7 eV, which passes the limit of 5% that was set beforehand. Their deeper levels aren't checked.", "On 16 measured polarisabilities (of hydrides, halides, three metallocenes and OsO4), ωB97M-V is off by a mean of 0.31 Å³ (3.6%), which passes the limit of 6% that was set beforehand, as do its trends. It had no case like this one, so this counts as unchecked."], "vertical_ionisation_energy_eV": {"ωB97M-V": 6.08, "PBE0-D3(BJ)": 6.05, "r²SCAN-D4": 6.01, "B2GP-PLYP-D3(BJ)": 6.18, "CCSD(T)": 6.2}, "Hartree–Fock_orbitals_[binding_eV,kinetic_eV,electrons]": [[6.9, 41.5, 2], [7.4, 55.6, 2, "moved to the ionisation energy"], [8.2, 56.7, 2], [9.6, 58.1, 2], [9.9, 47.8, 2], [12.1, 45.1, 2], [12.8, 43.6, 2], [13.1, 34.5, 2], [14.9, 39.1, 2], [15.1, 31.5, 2], [15.7, 27.9, 6], [17.1, 27.5, 2], [18.0, 35.0, 4], [19.5, 41.8, 2], [23.8, 42.3, 2], [26.2, 37.9, 2], [27.4, 38.6, 2], [31.2, 50.6, 2], [34.6, 49.9, 2], [64.0, 59.9, 6], [111.3, 45.5, 2], [306.5, 436.0, 8], [422.9, 601.8, 4]], "BEB_cross_section_Å²": {"8 eV": 0.859, "10 eV": 2.23, "12 eV": 3.81, "15 eV": 6.23, "20 eV": 10.7, "30 eV": 17.0, "50 eV": 22.1, "70 eV": 23.0, "100 eV": 22.3, "200 eV": 17.7, "500 eV": 10.4, "1000 eV": 6.3}, "its_peak": {"eV": 72, "Å²": 23.0}, "BEB_rate_coefficient_for_Maxwellian_electrons_m³_per_s": {"kT = 2 eV": {"value": 2.6e-15, "with_the_methods'_highest_and_lowest_ionisation_energies": [2.5e-15, 2.6e-15]}, "kT = 3 eV": {"value": 1.2e-14, "with_the_methods'_highest_and_lowest_ionisation_energies": [1.1e-14, 1.2e-14]}, "kT = 5 eV": {"value": 4.9e-14, "with_the_methods'_highest_and_lowest_ionisation_energies": [4.8e-14, 4.9e-14]}, "kT = 10 eV": {"value": 1.9e-13, "with_the_methods'_highest_and_lowest_ionisation_energies": [1.9e-13, 1.9e-13]}}, "on_G₀W₀'s_levels": {"G₀W₀_levels_[binding_eV,kinetic_eV,electrons,make-up]": [[6.1, 41.3, 2, "67% Ir 5d, 31% Ir 6s"], [6.1, 57.2, 2, "68% Ir 5d, 27% N 2p"], [6.6, 55.8, 2, "88% Ir 5d"], [7.6, 56.6, 2, "94% Ir 5d"], [8.7, 47.1, 2, "55% N 2p, 31% Ir 5d"], [11.2, 45.4, 2, "45% N 2p, 26% C 2p"], [12.0, 34.9, 2, "40% C 2p, 28% N 2p"], [12.0, 44.2, 2, "37% N 2p, 20% Ir 5d"], [13.9, 39.5, 2, "49% C 2p, 25% N 2p"], [14.2, 33.9, 2, "53% C 2p, 31% H 1s"], [14.7, 28.6, 6, "57% C 2p, 31% H 1s"], [15.6, 28.0, 2, "52% C 2p, 24% N 2p"], [16.5, 35.4, 4, "46% C 2p, 26% N 2p"], [17.6, 42.5, 2, "35% C 2p, 20% N 2p"], [21.2, 43.9, 2, "31% C 2s, 29% H 1s"], [23.2, 38.7, 2, "38% C 2s, 25% H 1s"], [24.0, 40.1, 2, "51% C 2s, 25% H 1s"], [26.7, 51.5, 2, "44% N 2s, 22% C 2p"], [29.4, 50.9, 2, "42% N 2s, 31% C 2s"], [56.9, 60.5, 4, "100% Ir 5p", "DFT's"], [57.8, 60.2, 2, "98% Ir 5p", "DFT's"], [100.3, 46.7, 2, "99% Ir 5s", "DFT's"], [280.5, 435.5, 8, "99% C 1s", "DFT's"], [392.2, 601.3, 4, "100% N 1s", "DFT's"]], "BEB_cross_section_Å²": {"8 eV": 1.62, "10 eV": 3.78, "12 eV": 5.78, "15 eV": 8.88, "20 eV": 14.3, "30 eV": 21.3, "50 eV": 26.5, "70 eV": 27.2, "100 eV": 26.0, "200 eV": 20.3, "500 eV": 11.8, "1000 eV": 7.14}, "its_peak": {"eV": 67, "Å²": 27.2}, "BEB_rate_coefficient_for_Maxwellian_electrons_m³_per_s": {"kT = 2 eV": 4.2e-15, "kT = 3 eV": 1.8e-14, "kT = 5 eV": 6.8e-14, "kT = 10 eV": 2.5e-13}, "agreement": "Its first level, at 6.06 eV, is 2% below ωB97M-V's vertical ionisation energy without its spin–orbit shift. Its peak is 18% above that on Hartree–Fock's levels, and its rate at kT = 3 eV is 52% above theirs."}, "in_ωB97M-V": {"dipole_moment_D": 2.52, "mean_polarisability_Å³": 17.6}, "atoms_in_ωB97X-D3(BJ)_Å": "Ir 0.000 0.000 0.000; C 1.052 2.601 1.439; N 1.232 1.390 0.689; C 2.311 0.623 0.609; C 3.682 0.936 1.126; N 1.920 -0.489 0.001; C 2.638 -1.723 -0.148; H 2.021 3.064 1.689; H 0.509 2.408 2.382; H 0.469 3.329 0.854; H 4.449 0.438 0.518; H 3.788 0.589 2.167; H 3.869 2.018 1.103; H 3.721 -1.575 -0.011; H 2.296 -2.474 0.586; H 2.477 -2.137 -1.156", "run_times": ["ωB97X-D3(BJ) relaxations of a neutral species, with its vibrations, and its single points in four functionals and with spin–orbit coupling, and its ions at that structure, its Hartree–Fock orbitals and its dipole in small fields, in PySCF (16 atoms): 1,259 s on 8 vCPUs (Intel Xeon).", "ωB97X-D3(BJ) single points of a neutral and its cation, with the neutral's Hartree–Fock orbitals and G0W0 levels, in PySCF (16 atoms): 122 s on 8 vCPUs (AMD EPYC)."]}